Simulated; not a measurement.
{"formula": "La2Cu2O2TeSe", "space_group": "P4mm", "property": "large polarons", "method": {"name": "r²SCAN, by Fröhlich's model and Feynman's solution of it, from the band masses, the Born charges and the vibrations at Γ", "program": "dft", "known_error": "In our tests on six simple semiconductors and halides, the electrons' coupling lay within 20% of the value that follows from measurements in five (listed by Devreese, arXiv:cond-mat/0004497) and was half of it in CuCl (whose measured phonon we took from memory), and holes, edges of d or f bands and compounds of Pb, Bi or Po weren't tested."}, "notes": ["Spin–orbit coupling is left out. Where an edge is made of the levels of Te or Se, other than s levels, it can change that carrier's mass severalfold, and the other values change with the mass.", "Masses are in electron masses, at the polar phonons' energy from each band edge, and α is the Fröhlich coupling. The model leaves out short-range forces, which can trap a carrier whatever its α.", "The remaining notes are on the crystal's structure and ground state.", "r²SCAN binds monovalent Cu in oxides too weakly against divalent Cu and the metal, by about 0.1 eV for each Cu atom in our test against measurement. So it makes Cu₂O unstable against CuO and Cu, though the real one is stable.", "r²SCAN puts Cu's and Ag's filled d levels too high, so such a compound's gap is typically 0.6 to 1.1 eV too narrow, and can close.", "With spin–orbit coupling a gap in r²SCAN is usually too narrow, so it needn't be nearer the real one than the gap without."], "caution": "Some of these results are doubtful; see the notes after them.", "values": {"electron_frohlich_coupling": 1.32, "electron_polaron_binding_meV": 47, "electron_polaron_mass_m_e": 0.71, "hole_frohlich_coupling": 1.52, "hole_polaron_binding_meV": 54, "hole_polaron_mass_m_e": 0.92, "mean_longitudinal_polar_phonon_meV": 35}, "structure": {"cell": {"a": 4.117, "c": 9.111}, "sites": [["La", "1a", 0, 0, 0], ["La", "1b", 0.5, 0.5, 0.2658], ["Cu", "2c", 0.5, 0, 0.6597], ["O", "2c", 0.5, 0, 0.134], ["Te", "1a", 0, 0, 0.4768], ["Se", "1b", 0.5, 0.5, 0.8172]], "relaxed_in": "r²SCAN", "starting_structure": "a calculated one from the Open Quantum Materials Database"}, "ground_state": {"method": "r²SCAN", "program": "dft", "energy_above_hull_meV_per_atom": 9, "magnetic_order": "none"}, "notes_on_the_results": {"notes": ["ε∞ is 7.58 and ε₀ is 19.6, and 1/ε∞ − 1/ε₀, as a mean over directions, is 0.0810. The longitudinal polar modes that screen most lie between 16 and 62 meV. One mean stands for them only roughly.", "Electrons, at Γ: the conductivity mass is 0.54, and α uses ⟨√m⟩² = 0.61. Summed over the polar modes, α is 1.32, and with a mean phonon of 35 meV the length √(ħ/2mω) is 13.3 Å. The polaron is bound by 47.4 meV, and its mass is 0.71. With the band's anisotropy, the coupling is taken to add to the polaron's mass as α = 1.53 would in a round band. By direction and band, the masses run from about 0.38 to 2.2 or more, so one mass stands for them only roughly.", "Holes, at Γ: the conductivity mass is 0.66, and α uses ⟨√m⟩² = 0.82, over 2 bands. Summed over the polar modes, α is 1.52, and with a mean phonon of 35 meV the length √(ħ/2mω) is 11.5 Å. The polaron is bound by 54.5 meV, and its mass is 0.92. With the band's anisotropy, the coupling is taken to add to the polaron's mass as α = 1.81 would in a round band. The bands' mixing, which is left out, would make the polaron heavier. By direction and band, the masses run from about 0.22 to 2.7 or more, so one mass stands for them only roughly.", "The stiffness against its softest strain is too small, or too uncertain, to tell whether the structure is mechanically stable."]}, "run_times": {"this_property": ["r²SCAN DFPT Γ-point phonons, permittivity and Born charges with their ground state (8 atoms, 100 k-points, 324-point k-mesh for the density and further k-points of its own for the field's response): 38 s on 16 vCPUs (AMD EPYC).", "r²SCAN single point with band energies (8 atoms, 64 k-points, bands at 49 k-points): 18 s on 4 vCPUs (AMD EPYC).", "Together these used 11 vCPU-minutes."]}}